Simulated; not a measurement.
{"formula": "SrNi2V2O8", "space_group": "I4_1cd", "property": "surface energy and band edges", "of": {"face": "(1 1 0)", "termination": "half a plane of O, with O (out of NiV2O4) at 0.22 Å, NiV2O3 (out of NiV2O4) at 1.61 Å, half a plane of O at 1.76 Å, O at 2.87 Å, Sr2Ni2O2 at 3.06 Å, O at 3.26 Å and 2 O at 4.34 Å beneath it as cut"}, "method": {"name": "r²SCAN+U (U = 2.4 eV on Ni and 1 eV on V) on a slab, with HSE06 for the band edges that are marked so", "program": "dft", "known_error": "Magnets with a gap are untested, and on ten faces of other crystals ionisation energies were on average 0.8 eV too low in r²SCAN and 0.4 eV off in HSE06, and up to 1.7 and 1.1 too low. No slab in those tests had a U."}, "notes": ["The slab was started in the crystal's magnetic order, and no other was tried at the face.", "The band edges are the crystal's own, and leave out the face's states in the gap.", "The moments are sizes, for each element's outermost atoms, however deep those lie. Each is within a sphere whose radius is about 0.4 of its atom's shortest bond, so a change in that bond at the face changes the value by that alone.", "The cut isn't flat, but goes round some atoms.", "With a U, the d or f electrons at a face may have several states, and no other was sought.", "The slab is bare and stoichiometric. A learned potential (PET-OMat) chose its cut and starting positions, from which r²SCAN+U relaxed it, with its middle held. A reconstruction may have been missed.", "The remaining notes are on the crystal's structure and ground state.", "In our tests on oxides of divalent Mn or Ni, the gap in r²SCAN with a U was mostly too narrow, by up to 1.8 eV.", "r²SCAN+U can choose the wrong magnetic order, or give one to a crystal that really has none."], "values": {"surface_energy_J_per_m2": 1.24, "ionisation_energy_eV": 8.54, "electron_affinity_eV": 5.32, "ionisation_energy_hse06_eV": 9.23, "electron_affinity_hse06_eV": 4.92, "gap_at_face_eV": 2.26, "filled_surface_states_above_valence_top_eV": 0.96, "tensile_surface_stress_averaged_over_directions_N_per_m": 0.1, "outer_atoms_move_out_from_slab_middle_A": {"O": -0.16}, "moment_within_spheres_of_topmost_atoms_μB": {"Ni": 1.61}, "their_moment_within_spheres_in_the_crystal_μB": {"Ni": 1.68}}, "structure": {"cell": {"a": 12.179, "c": 8.335}, "sites": [["Sr", "8a", 0, 0, 0], ["Ni", "16b", 0.1666, 0.17, 0.2809], ["V", "16b", 0.0797, 0.2592, 0.9097], ["O", "16b", 0.0037, 0.3521, 0.5035], ["O", "16b", 0.0015, 0.171, 0.3088], ["O", "16b", 0.1605, 0.3314, 0.7741], ["O", "16b", 0.1573, 0.1795, 0.0401]], "relaxed_in": "r²SCAN+U (U = 2.4 eV on Ni and 1 eV on V)", "starting_structure": "a measured one from the Crystallography Open Database", "slab": {"atoms": 156, "thickness_A": 25.8, "surface_cell": {"a": 8.34, "b": 9.57, "gamma": 64.2}}}, "ground_state": {"method": "r²SCAN+U", "program": "dft", "energy_above_hull_meV_per_atom": 0, "magnetic_order": "antiferromagnetic"}, "notes_on_the_results": {"notes": ["The cut breaks 13.9 Sr–O (2.62 to 2.93 Å) and 11.1 Ni–O (2.02 to 2.05 Å) bonds per nm², besides 2.8 Sr–O (3.31 Å) contacts, for the two new faces together."]}, "run_times": {"this_property": ["The learned potential PET-OMat, first guess at the structure, which DFT may not use (52 atoms): 14 s on 4 vCPUs (AMD EPYC).", "The learned potential PET-OMat, screening and relaxations of candidate slabs, 8 runs: from 8 s (at most 96 atoms) to 13 min (at most 200 atoms, 8 faces) on 16 vCPUs, summing to 25 min.", "r²SCAN+U single point, 17 runs (spin-polarised): from 37 s (104 atoms, 2 k-points, cell with vacuum) to 22 min (260 atoms, 6 k-points, cell with vacuum) on 16 vCPUs, summing to 2.1 h.", "r²SCAN+U single point, 6 runs (spin-polarised, cell with vacuum): from 13 min (260 atoms, 6 k-points) to 50 min (156 atoms, 35 k-points) on 32 vCPUs, summing to 3.2 h.", "r²SCAN+U relaxation in a fixed cell, 5 runs (4 k-points, spin-polarised, cell with vacuum): from 1.9 min (104 atoms, 5 steps) to 17 min (156 atoms, 6 steps) on 16 vCPUs, summing to 34 min.", "r²SCAN+U relaxation in a fixed cell (260 atoms, 4 k-points, spin-polarised, cell with vacuum, 7 steps): 16 min on 32 vCPUs (Intel Xeon).", "r²SCAN+U single point with band energies, 3 runs (spin-polarised): from 43 s (52 atoms, 3×3×3 k-mesh, bands at 1 k-point) to 19 min (156 atoms, 9 k-points, bands at 17 k-points, cell with vacuum) on 16 vCPUs, summing to 28 min.", "r²SCAN+U single point with band energies (260 atoms, 6 k-points, bands at 14 k-points, spin-polarised, cell with vacuum): 17 min on 32 vCPUs (AMD EPYC).", "HSE06 single point with band energies (52 atoms, 2×2×2 k-mesh, bands at 1 k-point, spin-polarised): 86 s on 32 vCPUs (AMD EPYC).", "HSE06 single point, 2 runs (104 atoms, spin-polarised, cell with vacuum): 5.8 min (2 k-points) and 16 min (4 k-points) on 16 vCPUs.", "Together these used 183 vCPU-hours.", "These runs were for 6 cuts of its faces together."]}}